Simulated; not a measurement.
{"formula": "Ta2C", "space_group": "Pnnm", "property": "surface energy and work function", "of": {"face": "(0 1 0)", "termination": "Ta, with C at 0.86 Å beneath it as cut"}, "method": {"name": "r²SCAN on a slab", "program": "dft", "known_error": "In our r²SCAN tests, work functions were 0.2 eV too low on average and up to 0.7 (37 faces of 16 crystals), and five elements' mean surface energies within 21% of measurement; compounds' are untested."}, "notes": ["The surface stress is rough: in our test on one face of a metal, it went from 0.8 to 1.9 N/m with the mesh and the thickness.", "The cut breaks 53.3 Ta–Ta (3.07 to 3.15 Å) and 13.3 Ta–C (2.24 Å) bonds per nm², for the two new faces together.", "The slab is bare and stoichiometric. A learned potential (PET-OMat) chose its cut and starting positions, from which r²SCAN relaxed it. A reconstruction may have been missed, and no other thickness was tried.", "The values leave out spin–orbit coupling."], "values": {"surface_energy_J_per_m2": 3.75, "work_function_eV": 3.74, "tensile_surface_stress_averaged_over_directions_N_per_m": 1.7, "outer_atoms_move_out_from_slab_middle_A": {"Ta": -0.18}}, "structure": {"cell": {"a": 4.902, "b": 5.511, "c": 3.06}, "sites": [["Ta", "4g", 0.2419, 0.3449, 0], ["C", "2a", 0, 0, 0]], "relaxed_in": "r²SCAN", "starting_structure": "a calculated one from the Alexandria database", "slab": {"atoms": 18, "thickness_A": 16.5, "surface_cell": {"a": 3.06, "b": 4.9, "gamma": 90.0}}}, "ground_state": {"method": "r²SCAN", "program": "dft", "energy_above_hull_meV_per_atom": 44, "magnetic_order": "none"}, "notes_on_the_results": {"notes": ["The remaining notes are on the crystal's structure and ground state.", "The crystal lies 44 meV per atom above another structure of this formula, a measured one (COD 8101059) in space group P-3m1."]}, "run_times": {"this_property": ["The learned potential PET-OMat, first guess at the structure, which DFT may not use (6 atoms): 9 s on 4 vCPUs (AMD EPYC).", "The learned potential PET-OMat, screening and relaxations of candidate slabs, 4 runs (at most 112 atoms): from 34 s (1 face) to 2.5 min (14 faces) on 16 vCPUs, summing to 4.5 min.", "r²SCAN relaxation in a fixed cell, 4 runs (cell with vacuum): from 26 s (18 atoms, 96 k-points, 6 steps) to 48 s (36 atoms, 36 k-points, 8 steps) on 16 vCPUs (AMD EPYC), summing to 2.2 min.", "r²SCAN single point, 8 runs: from 10 s (6 atoms, 2,520 k-points) to 39 s (36 atoms, 81 k-points, cell with vacuum) on 16 vCPUs (AMD EPYC), summing to 2.9 min.", "Together these used 2.6 vCPU-hours.", "These runs were for 4 cuts of its faces together."]}}